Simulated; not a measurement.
{"formula": "Na2Cu(NO3)4", "space_group": "P2_1/c", "property": "lattice thermal conductivity", "of": {"temperature_K": 600}, "method": {"name": "the phonons' Boltzmann equation with three-phonon, four-phonon and isotope scattering but none by spins, and wave-like tunnelling between branches, on forces from r²SCAN", "program": "The DFT code, phono3py 4.13 and FourPhonon 1.3, with our own scripts for the force constants", "known_error": "In our tests near 300 K, some in PBEsol, crystals that were too anharmonic for this method or had imaginary modes came out at 0.3 to 4 times the measured value."}, "notes": ["The crystal is taken as perfectly ordered, and any mixing of its elements on one kind of site, as in a solid solution, would usually lower the conductivity, and greatly if their masses differ widely.", "The forces are those of the ferromagnetic state that was calculated, at 0 K. Heat that the spins carry is left out, and so is their scattering of phonons. That scattering would lower the lattice's part, above all where the spins are disordered. In our test at 300 K, MnF₂, MnO and MnTe, and NiO and Fe₂O₃ with a U, came out at 0.7 to 1.4 times their measured conductivities, but Cr₂O₃ at 3.4 times.", "An element's sites are numbered in the order in which the structure lists them.", "Wavevectors q are in the reciprocal axes of the conventional cell.", "The remaining notes are on the crystal's structure and ground state.", "r²SCAN can choose the wrong magnetic order, or give one to a crystal that really has none."], "caution": "Some of these results are doubtful; see the notes after them.", "values": {"conductivity_W_per_m_K": null}, "structure": {"cell": {"a": 6.989, "b": 7.705, "c": 8.946, "beta": 91.17}, "sites": [["Na", "4e", 0.2784, 0.0638, 0.3855], ["Cu", "2a", 0, 0, 0], ["N", "4e", 0.1428, 0.1019, 0.7276], ["N", "4e", 0.3043, 0.7118, 0.5608], ["O", "4e", 0.0466, 0.5251, 0.1886], ["O", "4e", 0.1494, 0.1453, 0.8675], ["O", "4e", 0.1678, 0.6992, 0.4626], ["O", "4e", 0.2348, 0.1916, 0.6411], ["O", "4e", 0.3252, 0.5971, 0.6554], ["O", "4e", 0.4083, 0.6588, 0.0535]], "relaxed_in": "r²SCAN", "starting_structure": "a calculated one from the Materials Project"}, "ground_state": {"method": "r²SCAN", "program": "dft", "energy_above_hull_meV_per_atom": 0, "magnetic_order": "ferromagnetic", "kind_of_order_is_decided_in_this_method": false}, "notes_on_the_results": {"notes": ["The conductivity isn't settled, since at 600 K the calculated widths of its phonons are on average 57.2% of their frequencies, counting none as over 100%, and we trust this perturbation theory only up to 8%. Without four-phonon scattering, whose calculated rates are unsure once they are so high, the mean width would be 10.6%. The fitted force constants give no imaginary phonon.", "The solution itself came to 1.26 W/(m K), as a mean over directions. That and the figures below may be far off, and count as no values. In our tests, crystals that were too anharmonic mostly came out at 0.4 to 0.9 times their measured conductivities, but CuI at 4 times. The force constants were fitted to the forces in 70 randomly displaced supercells, with Born charges found by perturbation theory with PBEsol+U, on the crystal as relaxed in that, with a U of 7 eV on Cu.", "By direction, the solution came to 0.99 W/(m K) along a, 1.45 along b and 1.32 along c, and its principal values are 0.95, 1.37 and 1.45. The lowest lies 19° from a.", "The heat capacity is 2.71 MJ/(m³ K). In displacements as large as classical thermal motion's, the cubic forces are 19% of the harmonic ones. The strongest bonds set that figure, which says little of a loosely held atom. Over all the modes, most of which carry little heat, the phonons' widths are on average 57.2% of their frequencies, and would be 10.6% without four-phonon scattering. Four-phonon collisions make 67% of the scattering of those that carry the heat.", "Half of the heat is carried by phonons below 31 cm⁻¹, and nine tenths below 125, in a spectrum that reaches 1555 and whose widest gap runs from 370 to 714. Half is carried by free paths of over 1.4 nm, in modes that hold 0.25% of the heat capacity. Half is carried by phonons that are faster than 2.0 km/s, and half by those that live longer than 0.62 ps. These medians follow whichever modes still carry the heat, so more scattering can raise them.", "By frequency, in steps of 25 cm⁻¹ from zero, the shares of the heat are 27, 56, 5, 2, 1, 1, 1, 1 and 2%, with 5% above 225. By branch, counted from the lowest at each wavevector, the first 6 carry 30, 26, 26, 2, 1 and 1%, and the other 108 together 15%.", "These are the 8 modes with the largest shares of the heat on this mesh of 125 wavevectors, each with its number of equivalent wavevectors, its frequency, speed and lifetime, and their joint share: branch 3 at q = (0, 0, 1/5), ×2, 31 cm⁻¹, 3.9 km/s, 1.1 ps, 8.5%; branch 2 at q = (0, 1/5, 0), ×2, 21 cm⁻¹, 2.3 km/s, 2.3 ps, 7.2%; branch 3 at q = (1/5, 0, 0), ×2, 34 cm⁻¹, 3.2 km/s, 0.87 ps, 6.0%; branch 1 at q = (1/5, 0, 0), ×2, 16 cm⁻¹, 2.0 km/s, 2.2 ps, 5.9%; branch 1 at q = (0, 0, 1/5), ×2, 15 cm⁻¹, 2.2 km/s, 1.9 ps, 4.6%; branch 3 at q = (0, 1/5, 0), ×2, 34 cm⁻¹, 3.6 km/s, 0.58 ps, 4.5%; branch 1 at q = (1/5, 1/5, 0), ×4, 25 cm⁻¹, 1.9 km/s, 1.0 ps, 4.0%; branch 2 at q = (1/5, 1/5, 0), ×4, 27 cm⁻¹, 2.0 km/s, 0.72 ps, 3.1%. The modes nearest Γ also stand for the longer waves that the mesh misses, so their shares, and those of the lowest frequencies, depend on the mesh. The four-phonon rates are sampled at random, so the lifetime and share of a mode that is scattered mostly that way can be far off.", "It would be 13% higher without four-phonon scattering, the same with one isotope of each element, and the same by relaxation times. Tunnelling between modes gives 97% of it, or 1.2 W/(m K), which is left out of the shares of the heat above. In grains of 100 nm, whose walls scatter every phonon, it is 1.26 W/(m K), or 100% as much. That includes 1.2 W/(m K) of tunnelling, which was calculated again with the walls' scattering added to the modes' widths. Of the heat in those grains, tunnelling aside, half is carried below 31 cm⁻¹ and nine tenths below 134, and the lowest three branches carry 81%. With tunnelling, the conductivity within such a grain is 0.99 W/(m K) along a, 1.45 along b and 1.32 along c. Tunnelling isn't calculated again for the mean values without four-phonon scattering and with one isotope of each element, but is held at 1.2 W/(m K).", "By the fitted force constants, the lowest optical mode at Γ is 55 cm⁻¹, with 56% of its kinetic energy on O (12% on O3 and 11% on O2) and 30% on Cu; and the lowest mode of the waves that double the cell, at q = (1/2, 0, 0), is 29 cm⁻¹, with 45% of its kinetic energy on O (11% on O3 and 11% on O5), 27% on Cu, 18% on Na and 10% on N. Under 40 cm⁻¹ the fit can be off by tens of cm⁻¹, and can hide a weak instability. A mode can be low because its atoms are heavy, so these shares needn't show which atom is held most loosely.", "At 600 K its phonons are strongly damped. Heat then also shifts their frequencies, which is left out, and can change the value by a third or more. The widths and the four-phonon share may be too high, and the conductivity too low, since the crystal has stiff bonds, with phonons up to 1555 cm⁻¹, and where such bonds swing, as in a molecular ion, this method can overstate four-phonon scattering.", "A separate calculation of its harmonic spectrum, by frozen waves, found no imaginary mode at its own wavevectors.", "The remaining notes are on the crystal's structure and ground state.", "The magnetic order is undecided, since the lowest states are too close to rank with confidence.", "The gap depends on the order: in r²SCAN and on the same k-points, another state, with opposed spins and no net moment, has a gap that is 0.05 eV wider.", "Without a U, the gap in r²SCAN of a compound with moments on an open d shell can be several times too narrow."]}, "run_times": {"this_property": ["Drawing of randomly displaced supercells: 4 s on 4 vCPUs (AMD EPYC).", "r²SCAN single point, 74 runs (spin-polarised): from 17 s (114 atoms, 4 k-points) to 5.4 min (190 atoms, 9 k-points) on 16 vCPUs, summing to 86 min.", "PBEsol+U single point, 3 runs (38 atoms, spin-polarised): from 7 s (24 k-points) to 26 s (90 k-points) on 16 vCPUs (AMD EPYC), summing to 44 s.", "PBEsol+U search for the lowest filling of the orbitals (38 atoms, 8 k-points, spin-polarised, light settings): 25 s on 4 vCPUs (Intel Xeon).", "PBEsol+U relaxation (38 atoms, 24 k-points, spin-polarised, 8 steps): 26 s on 16 vCPUs (AMD EPYC).", "PBEsol+U single point with band energies, 3 runs (38 atoms, 90 k-points, spin-polarised): from 26 s (bands at 17 k-points) to 50 s (bands at 72 k-points) on 16 vCPUs (AMD EPYC), summing to 1.9 min.", "PBEsol+U DFPT permittivity and Born charges with their ground state (38 atoms, 36 k-points, further k-points of its own for the field's response, spin-polarised): 2.0 min on 16 vCPUs (AMD EPYC).", "phono3py and FourPhonon, phonon Boltzmann transport with three-phonon scattering and randomly sampled four-phonon processes, after a fit of force constants to given forces (38 atoms, 125 three-phonon q-points): 15 min on 16 vCPUs (AMD EPYC).", "Together these used 29 vCPU-hours."]}}